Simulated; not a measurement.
{"formula": "Cs2MnCr3F12", "space_group": "R-3m", "property": "magnetic ground state among collinear orders", "method": {"name": "r²SCAN+U (U = 1.7 eV on Mn and 1 eV on Cr)", "program": "dft", "known_error": "On oxides and halides with a U in our tests, it told rightly whether a magnet has a net moment or is an antiferromagnet in 158 of 184, missed measured ordered moments by 0.3 μB on average, and gave an order to 10 of 11 that really have none. Its competing phases and elements may have used any of our builds. Put on one zero, their energies agreed within 0.13 meV per atom in nine of ten, but about one magnetic run in fifty ended in another state."}, "notes": ["The moments are spins alone, and a site's is that within a sphere whose radius is about 0.4 of its atom's shortest bond.", "The polarisation is averaged over about 0.1 eV."], "caution": "Some of these results are doubtful; see the notes after them.", "structure": {"cell": {"a": 7.463, "c": 18.027}, "sites": [["Cs", "6c", 0, 0, 0.3769], ["Mn", "3a", 0, 0, 0], ["Cr", "9d", 0.5, 0, 0.5], ["F", "18h", 0.1272, 0.8728, 0.184], ["F", "18h", 0.1383, 0.8617, 0.938]], "relaxed_in": "r²SCAN+U (U = 1.7 eV on Mn and 1 eV on Cr)", "starting_structure": "a calculated one from the Alexandria database"}, "values": {"magnetic_order": "ferrimagnetic", "kind_of_order_is_decided_in_this_method": false, "net_moment_μB_per_formula_unit": 5.0, "magnetisation_T": 0.2, "site_moments_μB": {"Mn": -4.26, "Cr": 2.67}, "spin_polarisation_at_fermi_level_percent": 100, "whole_band_gap_of_the_insulating_spin_eV": 4.67, "list_of_orders": [{"order": "the ground state's order (spins opposed in all of the Cr–Mn pairs at 3.70 Å and none of the Cr–Cr pairs at 3.73 Å)", "energy_meV_per_magnetic_atom": -0.3}, {"order": "spins opposed in half of the Cr–Mn pairs at 3.70 Å and none of the Cr–Cr pairs at 3.73 Å", "energy_meV_per_magnetic_atom": -0.2}, {"order": "parallel spins", "energy_meV_per_magnetic_atom": 0}]}, "ground_state": {"method": "r²SCAN+U", "program": "dft", "energy_above_hull_meV_per_atom": 0}, "notes_on_the_results": {"notes": ["By their coarse meshes of k-points, the list's energies can be several meV off.", "The magnetic order is undecided, since the lowest states are too close to rank with confidence. One of them has opposed spins and no net moment, and the values are for another. Spins are opposed in all of the Cr–Mn pairs at 3.70 Å and in none of the Cr–Cr pairs at 3.73 Å. The pairs that F bridges at over 140° are Cr–F–Cr at 3.73 Å (142°), all parallel.", "This is the lowest state found from nine collinear starts. The list's distances and energies, per Mn or Cr atom, are from rougher runs with fewer k-points, on the structure relaxed from parallel spins. With the two compared states relaxed and with the full k-points, this state lies 0.6 meV per Mn or Cr atom below parallel spins. The list leaves out further states, from +18.9 up.", "The electrons with a U may settle in several states, and this is the lowest that a search found in this cell.", "The ground state's Fermi level lies about 0.2 eV above a gap of about 2.3 eV, with 1 electron between them for every 18 atoms. It is a half-metal, with its gap in the minority spin.", "The crystal comes out as a metal with its U, which suits insulators: a U favours moments, and an order of charges or orbitals that would open a gap can be missed."]}}